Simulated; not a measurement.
{"formula": "La4PdN", "space_group": "C2/c", "property": "plasma frequency and Fermi velocity", "method": {"name": "r²SCAN", "program": "The DFT code and BoltzTraP2 26.3.1", "known_error": "In our tests on 28 metals, its plasma frequencies missed the measured ones by 13% in the median and were mostly too high, most of all in the magnets Fe and FeSn, at 1.7 and 2.6 times the measured."}, "notes": ["BoltzTraP2 interpolated the bands from 3630 irreducible k-points. The sums over the Fermi surface are at 300 K, without spin–orbit coupling. The plasma frequency is Drude's, unscreened. All electrons are taken to have one mean free path λ, which isn't calculated. Correlations that make electrons heavier are left out."], "caution": "The crystal's structure or ground state is in some doubt; see the notes after the results.", "values": {"plasma_frequency_eV": 2.13, "rms_fermi_velocity_1e5_m_per_s": 2.24, "resistivity_times_mean_free_path_1e-16_ohm_m2": 26.3, "lowest_plasma_frequency_eV": 1.98, "highest_plasma_frequency_eV": 2.41, "resistivity_times_mean_free_path_along_best_axis_1e-16_ohm_m2": 20.5, "resistivity_times_mean_free_path_along_worst_axis_1e-16_ohm_m2": 31.8}, "structure": {"cell": {"a": 8.125, "b": 14.691, "c": 6.507, "beta": 121.35}, "sites": [["La", "8f", 0.1447, 0.1985, 0.1442], ["La", "8f", 0.2316, 0.0468, 0.6941], ["Pd", "4e", 0, 0.6117, 0.25], ["N", "4e", 0, 0.0698, 0.25]], "relaxed_in": "r²SCAN", "starting_structure": "a calculated one from the Alexandria database"}, "ground_state": {"method": "r²SCAN", "program": "dft", "energy_above_hull_meV_per_atom": 103, "magnetic_order": "none", "kind_of_order_is_decided_in_this_method": false}, "notes_on_the_results": {"notes": ["The plasma frequency is 2.41 eV at 4° from the normal to the bc plane, 1.99 at 4° from c and 1.98 along b, with a root mean square of 2.13. On their own k-mesh, these sums have 0.96 states per eV and atom at the Fermi level.", "The resistivity times λ is 20.5 × 10⁻¹⁶ Ω m² at 4° from the normal to the bc plane, 29.3 at 4° from c and 31.8 along b, with a harmonic mean of 26.3.", "The remaining notes are on the crystal's structure and ground state.", "The magnetic order is undecided, since the lowest states are too close to rank with confidence."]}, "run_times": {"this_property": ["r²SCAN single point with band energies, 11 runs (12 atoms, 150 k-points): from 13 s (bands at 76 k-points) to 1.7 min (bands at 1,210 k-points) on 16 vCPUs, summing to 8.1 min.", "BoltzTraP2, band interpolation and Boltzmann transport, 4 runs (12 atoms, 8 bands): from 3 s (76 irreducible k-points) to 8 s (1,355 irreducible k-points) on 4 vCPUs (Intel Xeon), summing to 17 s.", "BoltzTraP2, band interpolation and Boltzmann transport (12 atoms, 8 bands, 3,630 irreducible k-points): 29 s on 32 vCPUs (AMD EPYC).", "Together these used 2.4 vCPU-hours."]}}